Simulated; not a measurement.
{"formula": "MoPd2Cu", "space_group": "P4/mmm", "property": "relaxed structure and formation energy", "method": {"name": "r²SCAN", "program": "dft", "known_error": "On alloys and other crystals with few anions or none in our tests, it missed measured formation enthalpies by 0.05 eV per atom and volumes by 1.5% on average. Its competing phases and elements may have used any of our builds. Put on one zero, their energies agreed within 0.13 meV per atom in nine of ten, but about one magnetic run in fifty ended in another state."}, "notes": ["A learned potential took the relaxation's first steps, and DFT finished it. No distortion of lower symmetry was looked for, except any that an order of spins or orbitals brings, so the crystal may be unstable against one.", "The hull is built from a list of measured and predicted phases of these elements, in the same method. Most of those were relaxed by a learned potential and then loosely by DFT, which in a few left the potential's cell as it was.", "In our tests the cohesive energies of 22 transition metals missed by 0.4 eV per atom on average, and a compound carries its elements' errors in proportion.", "The states at the Fermi level are averaged over about 0.1 eV.", "The formation energy is relative to bcc Mo, fcc Pd (ferromagnetic in r²SCAN, unlike the real metal; the moments lower that metal by about 10 meV per Pd atom) and fcc Cu.", "Our list of phases has no other structure of this formula, so none was compared."], "structure": {"cell": {"a": 2.74, "c": 7.506}, "sites": [["Mo", "1a", 0, 0, 0], ["Pd", "2h", 0.5, 0.5, 0.2606], ["Cu", "1b", 0, 0, 0.5]], "relaxed_in": "r²SCAN", "before_relaxation": {"source": "a calculated one from the Alexandria database", "space_group": "P4/mmm", "cell": {"a": 2.776, "c": 7.561}, "sites": [["Mo", "1a", 0, 0, 0], ["Pd", "2h", 0.5, 0.5, 0.2585], ["Cu", "1b", 0, 0, 0.5]]}}, "values": {"formation_energy_eV_per_atom": -0.068, "energy_above_hull_meV_per_atom": 23, "cohesive_energy_eV_per_atom": 4.5, "band_gap_eV": 0.0, "states_at_fermi_level_per_eV_per_atom": 0.52, "unenhanced_sommerfeld_coefficient_mJ_per_K2_per_mol_of_atoms": 1.23, "density_g_per_cm3": 10.97, "volume_Å3_per_atom": 14.09, "magnetic_order": "none", "dimensions_of_bonding": 3, "is_polar": false, "nearest_neighbours_Å": {"Pd–Cu": 2.64, "Mo–Mo": 2.74}, "neighbours": {"Mo": "4 Mo at 2.74 Å and 8 Pd at 2.75 Å [cuboctahedron]", "Pd": "4 Cu at 2.64 Å, 4 Pd at 2.74 Å and 4 Mo at 2.75 Å [cuboctahedron]", "Cu": "8 Pd at 2.64 Å and 4 Cu at 2.74 Å [cuboctahedron]"}, "shortest_distances_of_other_pairs_Å": {"Mo–Cu": 3.75}, "lowest_mixture_of_other_formulas": [{"formula": "PdCu", "space_group": "Pm-3m", "share_of_atoms": 0.5, "formation_energy_eV_per_atom": -0.124, "structure_is_from": "the Materials Project"}, {"formula": "MoPd2", "space_group": "Immm", "share_of_atoms": 0.375, "formation_energy_eV_per_atom": -0.079, "structure_is_from": "the Materials Project"}, {"formula": "Mo", "share_of_atoms": 0.125}], "energy_above_that_mixture_meV_per_atom": 23}, "notes_on_the_results": {"notes": ["No lower state came from starting with parallel or opposed spins."]}, "run_times": {"relaxation_and_ground_state": ["The learned potential PET-MAD, first guess at the structure, which DFT may not use (4 atoms): 10 s on 4 vCPUs (AMD EPYC).", "r²SCAN single point, 11 runs: from 5 s (4 atoms, 588 k-points, light settings) to 22 s (8 atoms, 400 k-points, spin-polarised, light settings) on 4 vCPUs (AMD EPYC), summing to 2.0 min.", "r²SCAN relaxation (4 atoms, 726 k-points, 5 steps): 12 s on 4 vCPUs (AMD EPYC).", "r²SCAN relaxation (4 atoms, 3,468 k-points, 6 steps): 14 s on 16 vCPUs (AMD EPYC).", "r²SCAN single point with band energies (4 atoms, 768 k-points, bands at 333 k-points): 12 s on 4 vCPUs (AMD EPYC).", "Together these used 14 vCPU-minutes."]}}